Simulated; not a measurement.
{"series": "A free film of a compound in the phase polar orthorhombic (Pca2₁) with (011) faces, 8 layers of cations thick, at +3% biaxial strain, with 1 × (OH⁻ added on the polarisation's positive face and H⁺ added on its negative one) in the cell", "what_changes": "the compound", "about": "These values are gathered from the members' own records, and the series may have further members that aren't given here. A pair of members is compared in the methods that have both. The methods disagree on it if two put it in opposite orders, each by more than any stated margin, and it's otherwise too close to tell if one is within that margin. Signs are counted likewise. A percentage is null where the mean size is within the margin. Agreement between methods doesn't show that they're right.", "quantities": [{"quantity": "the mean surface energy of its two faces, against free H2O at 0 K, in J/m²", "methods_and_checks": ["Single points, in VASP unless another code is named, on r²SCAN+rVV10 structures that the learned potential PET-MAD searched, at 0 K with static nuclei. One-shot HSE06 is HSE06's energy and levels on r²SCAN+rVV10's orbitals, without self-consistency. It hasn't been checked against measurements. A search with twice the effort, from another seed, found a lower form, by over 0.02 J/m², in 3 of 34 films with an ending or moved ions that keep their phase. The largest gain was 0.09 J/m², or 8% of their mean surface energy. The records give the forms so found, but a film with no such start may have missed as much."], "members": [{"member": "HfO2", "r²SCAN+rVV10": 1.487, "r²SCAN": 1.269, "PBEsol": 1.174, "LDA": 1.324, "one-shot HSE06": 1.169, "HSE06": 1.164}, {"member": "ZrO2", "note": "Its faces have over 11 μC/cm² of uncancelled charge."}, {"member": "Hf0.5Zr0.5O2", "r²SCAN+rVV10": 1.407, "r²SCAN": 1.2, "PBEsol": 1.113, "LDA": 1.261, "one-shot HSE06": 1.116}], "agreement": {"margin": 0.02, "all methods": {"on_each_member's_sign": {"agree": 2, "disagree": 0}, "on_each_pair's_order": {"agree": 1, "disagree": 0}}, "r²SCAN against r²SCAN+rVV10": {"on_each_member's_sign": {"agree": 2, "disagree": 0}, "on_each_pair's_order": {"agree": 1, "disagree": 0}, "mean_difference": -0.213, "mean_absolute_difference_as_percent_of_the_mean_size": 14.7, "mean_absolute_difference_in_changes_between_members_as_percent_of_their_mean_size": 13.8}, "PBEsol against r²SCAN+rVV10": {"on_each_member's_sign": {"agree": 2, "disagree": 0}, "on_each_pair's_order": {"agree": 1, "disagree": 0}, "mean_difference": -0.304, "mean_absolute_difference_as_percent_of_the_mean_size": 21.0, "mean_absolute_difference_in_changes_between_members_as_percent_of_their_mean_size": 23.8}, "LDA against r²SCAN+rVV10": {"on_each_member's_sign": {"agree": 2, "disagree": 0}, "on_each_pair's_order": {"agree": 1, "disagree": 0}, "mean_difference": -0.155, "mean_absolute_difference_as_percent_of_the_mean_size": 10.7, "mean_absolute_difference_in_changes_between_members_as_percent_of_their_mean_size": 21.2}, "one-shot HSE06 against r²SCAN+rVV10": {"on_each_member's_sign": {"agree": 2, "disagree": 0}, "on_each_pair's_order": {"agree": 1, "disagree": 0}, "mean_difference": -0.304, "mean_absolute_difference_as_percent_of_the_mean_size": 21.0, "mean_absolute_difference_in_changes_between_members_as_percent_of_their_mean_size": 33.8}}}, {"quantity": "the film's energy over the compound's usual crystal, against free H2O at 0 K, in meV per cation", "methods_and_checks": ["Single points, in VASP unless another code is named, on r²SCAN+rVV10 structures that the learned potential PET-MAD searched, at 0 K with static nuclei. One-shot HSE06 is HSE06's energy and levels on r²SCAN+rVV10's orbitals, without self-consistency. It hasn't been checked against measurements. A search with twice the effort, from another seed, found a lower form, by over 0.02 J/m², in 3 of 34 films with an ending or moved ions that keep their phase. The largest gain was 0.09 J/m², or 8% of their mean surface energy. The records give the forms so found, but a film with no such start may have missed as much."], "members": [{"member": "HfO2", "r²SCAN+rVV10": 571.0, "r²SCAN": 507.5, "PBEsol": 485.7, "LDA": 559.3, "one-shot HSE06": 491.4, "HSE06": 490.6}, {"member": "ZrO2", "note": "Its faces have over 11 μC/cm² of uncancelled charge.", "r²SCAN+rVV10": 520.7, "r²SCAN": 461.1, "PBEsol": 458.4, "LDA": 528.9, "one-shot HSE06": 463.9}, {"member": "Hf0.5Zr0.5O2", "r²SCAN+rVV10": 540.5, "r²SCAN": 479.1, "PBEsol": 467.6, "LDA": 538.8, "one-shot HSE06": 473.9}], "agreement": {"margin": 3.0, "all methods": {"on_each_member's_sign": {"agree": 3, "disagree": 0}, "on_each_pair's_order": {"agree": 3, "disagree": 0}}, "r²SCAN against r²SCAN+rVV10": {"on_each_member's_sign": {"agree": 3, "disagree": 0}, "on_each_pair's_order": {"agree": 3, "disagree": 0}, "mean_difference": -61.5, "mean_absolute_difference_as_percent_of_the_mean_size": 11.3, "mean_absolute_difference_in_changes_between_members_as_percent_of_their_mean_size": 7.8}, "PBEsol against r²SCAN+rVV10": {"on_each_member's_sign": {"agree": 3, "disagree": 0}, "on_each_pair's_order": {"agree": 3, "disagree": 0}, "mean_difference": -73.5, "mean_absolute_difference_as_percent_of_the_mean_size": 13.5, "mean_absolute_difference_in_changes_between_members_as_percent_of_their_mean_size": 45.7}, "LDA against r²SCAN+rVV10": {"on_each_member's_sign": {"agree": 3, "disagree": 0}, "on_each_pair's_order": {"agree": 3, "disagree": 0}, "mean_difference": -1.73, "mean_absolute_difference_as_percent_of_the_mean_size": 1.3, "mean_absolute_difference_in_changes_between_members_as_percent_of_their_mean_size": 39.6}, "one-shot HSE06 against r²SCAN+rVV10": {"on_each_member's_sign": {"agree": 3, "disagree": 0}, "on_each_pair's_order": {"agree": 3, "disagree": 0}, "mean_difference": -67.7, "mean_absolute_difference_as_percent_of_the_mean_size": 12.4, "mean_absolute_difference_in_changes_between_members_as_percent_of_their_mean_size": 45.3}}}, {"quantity": "the film's gap, in eV", "methods_and_checks": ["Single points, in VASP unless another code is named, on r²SCAN+rVV10 structures that the learned potential PET-MAD searched, at 0 K with static nuclei. One-shot HSE06 is HSE06's energy and levels on r²SCAN+rVV10's orbitals, without self-consistency. The crystals' ionisation energies in HSE06, one-shot or self-consistent, against 9 from photoemission on oxides and GaN: 7% off on average (our mark is 10%), and 3 are too large in size; the changes between them are 71% off (mark 50%), and 24 of 27 go the right way. This missed our marks. A search with twice the effort, from another seed, found a lower form, by over 0.02 J/m², in 3 of 34 films with an ending or moved ions that keep their phase. The largest gain was 0.09 J/m², or 8% of their mean surface energy. The records give the forms so found, but a film with no such start may have missed as much. With hydrogen on the faces, the levels depend on which of several nearly tied arrangements is lowest. In 33 of our first 94 watered films with several forms, those within 0.1 eV of each other differed by over 0.5 eV in the vacuum's step, and by up to 1.9 eV, or 30% of an ionisation energy. One-shot gaps are wider than self-consistent ones by 10% in TiO2, 32% in CeO2, and within 5% of them in our other compounds that had both."], "members": [{"member": "HfO2", "r²SCAN+rVV10": 3.68, "one-shot HSE06": 4.69, "HSE06": 4.44}, {"member": "ZrO2", "note": "Its faces have over 11 μC/cm² of uncancelled charge.", "r²SCAN+rVV10": 3.48, "one-shot HSE06": 4.66}, {"member": "Hf0.5Zr0.5O2", "r²SCAN+rVV10": 3.61, "one-shot HSE06": 4.77}], "agreement": {"margin": 0.05, "all methods": {"on_each_member's_sign": {"agree": 3, "disagree": 0}, "on_each_pair's_order": {"agree": 1, "disagree": 1, "too_close_to_tell": 1}}, "one-shot HSE06 against r²SCAN+rVV10": {"on_each_member's_sign": {"agree": 3, "disagree": 0}, "on_each_pair's_order": {"agree": 1, "disagree": 1, "too_close_to_tell": 1}, "mean_difference": 1.12, "mean_absolute_difference_as_percent_of_the_mean_size": 31.1, "mean_absolute_difference_in_changes_between_members_as_percent_of_their_mean_size": 85.0}}}, {"quantity": "the crystal's ionisation energy through the film's faces, as their mean, in eV", "methods_and_checks": ["Single points, in VASP unless another code is named, on r²SCAN+rVV10 structures that the learned potential PET-MAD searched, at 0 K with static nuclei. One-shot HSE06 is HSE06's energy and levels on r²SCAN+rVV10's orbitals, without self-consistency. The crystals' ionisation energies in HSE06, one-shot or self-consistent, against 9 from photoemission on oxides and GaN: 7% off on average (our mark is 10%), and 3 are too large in size; the changes between them are 71% off (mark 50%), and 24 of 27 go the right way. This missed our marks. A search with twice the effort, from another seed, found a lower form, by over 0.02 J/m², in 3 of 34 films with an ending or moved ions that keep their phase. The largest gain was 0.09 J/m², or 8% of their mean surface energy. The records give the forms so found, but a film with no such start may have missed as much. With hydrogen on the faces, the levels depend on which of several nearly tied arrangements is lowest. In 33 of our first 94 watered films with several forms, those within 0.1 eV of each other differed by over 0.5 eV in the vacuum's step, and by up to 1.9 eV, or 30% of an ionisation energy. One-shot gaps are wider than self-consistent ones by 10% in TiO2, 32% in CeO2, and within 5% of them in our other compounds that had both."], "members": [{"member": "HfO2", "r²SCAN+rVV10": 6.68, "one-shot HSE06": 7.43, "HSE06": 7.42}, {"member": "ZrO2", "note": "Its faces have over 11 μC/cm² of uncancelled charge."}, {"member": "Hf0.5Zr0.5O2", "r²SCAN+rVV10": 6.64, "one-shot HSE06": 7.39}], "agreement": {"margin": 0.05, "all methods": {"on_each_member's_sign": {"agree": 2, "disagree": 0}, "on_each_pair's_order": {"agree": 0, "disagree": 0, "too_close_to_tell": 1}}, "one-shot HSE06 against r²SCAN+rVV10": {"on_each_member's_sign": {"agree": 2, "disagree": 0}, "on_each_pair's_order": {"agree": 0, "disagree": 0, "too_close_to_tell": 1}, "mean_difference": 0.75, "mean_absolute_difference_as_percent_of_the_mean_size": 11.3, "mean_absolute_difference_in_changes_between_members_as_percent_of_their_mean_size": null}}}, {"quantity": "the mean surface stress, in N/m", "methods_and_checks": ["Single points, in VASP unless another code is named, on r²SCAN+rVV10 structures that the learned potential PET-MAD searched, at 0 K with static nuclei. One-shot HSE06 is HSE06's energy and levels on r²SCAN+rVV10's orbitals, without self-consistency. It hasn't been checked against measurements. A search with twice the effort, from another seed, found a lower form, by over 0.02 J/m², in 3 of 34 films with an ending or moved ions that keep their phase. The largest gain was 0.09 J/m², or 8% of their mean surface energy. The records give the forms so found, but a film with no such start may have missed as much."], "members": [{"member": "HfO2", "r²SCAN+rVV10": 1.63}, {"member": "ZrO2", "note": "Its faces have over 11 μC/cm² of uncancelled charge."}, {"member": "Hf0.5Zr0.5O2", "r²SCAN+rVV10": 1.55}]}, {"quantity": "the vacuum's level beside the polarisation's negative face, over that beside its positive one, in eV", "methods_and_checks": ["Single points, in VASP unless another code is named, on r²SCAN+rVV10 structures that the learned potential PET-MAD searched, at 0 K with static nuclei. One-shot HSE06 is HSE06's energy and levels on r²SCAN+rVV10's orbitals, without self-consistency. It hasn't been checked against measurements. A search with twice the effort, from another seed, found a lower form, by over 0.02 J/m², in 3 of 34 films with an ending or moved ions that keep their phase. The largest gain was 0.09 J/m², or 8% of their mean surface energy. The records give the forms so found, but a film with no such start may have missed as much. With hydrogen on the faces, the levels depend on which of several nearly tied arrangements is lowest. In 33 of our first 94 watered films with several forms, those within 0.1 eV of each other differed by over 0.5 eV in the vacuum's step, and by up to 1.9 eV, or 30% of an ionisation energy."], "members": [{"member": "HfO2", "r²SCAN+rVV10": -1.8, "r²SCAN": -1.81, "PBEsol": -1.64, "LDA": -1.58}, {"member": "ZrO2", "note": "Its faces have over 11 μC/cm² of uncancelled charge.", "r²SCAN+rVV10": -1.67, "r²SCAN": -1.7, "PBEsol": -1.51, "LDA": -1.48}, {"member": "Hf0.5Zr0.5O2", "r²SCAN+rVV10": -1.76, "r²SCAN": -1.78, "PBEsol": -1.59, "LDA": -1.56}], "agreement": {"margin": 0.05, "all methods": {"on_each_member's_sign": {"agree": 3, "disagree": 0}, "on_each_pair's_order": {"agree": 2, "disagree": 0, "too_close_to_tell": 1}}, "r²SCAN against r²SCAN+rVV10": {"on_each_member's_sign": {"agree": 3, "disagree": 0}, "on_each_pair's_order": {"agree": 2, "disagree": 0, "too_close_to_tell": 1}, "mean_difference": -0.02, "mean_absolute_difference_as_percent_of_the_mean_size": 1.1, "mean_absolute_difference_in_changes_between_members_as_percent_of_their_mean_size": 15.4}, "PBEsol against r²SCAN+rVV10": {"on_each_member's_sign": {"agree": 3, "disagree": 0}, "on_each_pair's_order": {"agree": 2, "disagree": 0, "too_close_to_tell": 1}, "mean_difference": 0.163, "mean_absolute_difference_as_percent_of_the_mean_size": 9.4, "mean_absolute_difference_in_changes_between_members_as_percent_of_their_mean_size": 7.7}, "LDA against r²SCAN+rVV10": {"on_each_member's_sign": {"agree": 3, "disagree": 0}, "on_each_pair's_order": {"agree": 2, "disagree": 0, "too_close_to_tell": 1}, "mean_difference": 0.203, "mean_absolute_difference_as_percent_of_the_mean_size": 11.7, "mean_absolute_difference_in_changes_between_members_as_percent_of_their_mean_size": 23.1}}}, {"quantity": "the polar shift in the film's middle, as a percentage of the crystal's", "methods_and_checks": ["Single points, in VASP unless another code is named, on r²SCAN+rVV10 structures that the learned potential PET-MAD searched, at 0 K with static nuclei. One-shot HSE06 is HSE06's energy and levels on r²SCAN+rVV10's orbitals, without self-consistency. It hasn't been checked against measurements. A search with twice the effort, from another seed, found a lower form, by over 0.02 J/m², in 3 of 34 films with an ending or moved ions that keep their phase. The largest gain was 0.09 J/m², or 8% of their mean surface energy. The records give the forms so found, but a film with no such start may have missed as much. With hydrogen on the faces, the levels depend on which of several nearly tied arrangements is lowest. In 33 of our first 94 watered films with several forms, those within 0.1 eV of each other differed by over 0.5 eV in the vacuum's step, and by up to 1.9 eV, or 30% of an ionisation energy."], "members": [{"member": "HfO2", "r²SCAN+rVV10": 111.0}, {"member": "ZrO2", "note": "Its faces have over 11 μC/cm² of uncancelled charge.", "r²SCAN+rVV10": 113.0}, {"member": "Hf0.5Zr0.5O2", "r²SCAN+rVV10": 109.0}]}]}